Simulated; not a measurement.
{"formula": "Ba3Ce2ZrAs6", "space_group": "C2/m", "property": "orbital make-up of the electronic states", "method": {"name": "r²SCAN+rVV10, with Löwdin's projections of the states", "program": "our DFT code", "known_error": "In our tests on 61 crystals, our DFT code and VASP agreed within 0.05 eV on a centre and 1 point on a share nine times in ten, but another choice of orbitals often changes a share by 10 to 60% of itself, and typically moves a centre by 0.1 eV, or by 0.3 for an early metal's d and 0.7 for a metal's p."}, "notes": ["Our DFT code projects the states on free atoms' orbitals, made orthogonal by Löwdin's method, and our own script averages over energy, so counts and shares are approximate.", "A shell's centre is the mean energy of the middle 80% of its filled states, over all its element's atoms, and its marks are the means around their 10% and 90% points. Its count includes its share of the bonds, so a formally empty shell has one too.", "Energies are from the valence-band top, and states are counted down to −12 eV, or −17 for Ba 5p, Ce 5d, Zr 4d, As 4s and As 4p. A shell may have gaps between its marks, so its centre is a mean and needn't be a level. Weight in a distant band can pull a mark far out, and the centre too.", "The shares of the highest filled and the lowest empty state are means over any states that are degenerate with them. Those within 0.3 eV can differ, since a flatter band nearby can outweigh that state.", "The rest of the states lies in shells that aren't named, such as most elements' outer s, or in no orbital, as between the atoms. Most metals' empty p shells aren't projected on, so their neighbours' counts and shares take in part of that weight.", "The empty d shell of Ba is projected on for the shares, and not for the counts.", "The d shells of Ba and Ce are wide enough to take in part of the neighbours' states, so their weight in the filled states can be too high.", "These states are calculated without spin–orbit coupling, which would split Ba 5p and Ce 4f.", "The remaining notes are on the crystal's structure and ground state.", "r²SCAN leaves the 4f electron of trivalent Ce at the Fermi level, which can make an insulator a metal. A partly filled 4f shell has several states in r²SCAN, and a calculation can end in one that is up to 0.1 eV per atom above the lowest."], "caution": "The crystal's structure or ground state is in some doubt; see the notes after the results.", "structure": {"cell": {"a": 7.414, "b": 12.838, "c": 7.799, "beta": 108.48}, "sites": [["Ba", "2a", 0, 0, 0], ["Ba", "4g", 0, 0.3321, 0], ["Ce", "4h", 0, 0.1664, 0.5], ["Zr", "2d", 0, 0.5, 0.5], ["As", "4i", 0.2472, 0, 0.7047], ["As", "8j", 0.2284, 0.3394, 0.7036]], "relaxed_in": "r²SCAN+rVV10", "starting_structure": "a calculated one from the Alexandria database"}, "values": {"filled_shells": {"Ba 5p": {"electrons_per_atom": 6.0, "centre_eV": -12.91, "lower_mark_eV": -13.3, "upper_mark_eV": -12.0}, "Ce 5d": {"electrons_per_atom": 2.2, "centre_eV": null, "lower_mark_eV": null, "upper_mark_eV": -0.8}, "Ce 4f": {"electrons_per_atom": 1.0, "centre_eV": -0.56, "lower_mark_eV": -1.5, "upper_mark_eV": -0.2}, "Zr 4d": {"electrons_per_atom": 2.7, "centre_eV": null, "lower_mark_eV": null, "upper_mark_eV": -1.0}, "As 4s": {"electrons_per_atom": 1.6, "centre_eV": -9.42, "lower_mark_eV": -10.2, "upper_mark_eV": -8.8}, "As 4p": {"electrons_per_atom": 4.1, "centre_eV": -1.44, "lower_mark_eV": -2.6, "upper_mark_eV": -0.4}}, "shares_within_0.3_eV_of_the_valence_band_top_percent": {"As 4p": 57, "Ce 4f": 28, "Ba 5d": 7, "Ce 5d": 3, "Zr 4d": 1, "the rest": 3}, "shares_within_0.3_eV_of_the_conduction_band_bottom_percent": {"Ce 4f": 89, "Ba 5d": 5, "Zr 4d": 3, "Ce 5d": 2, "As 4p": 1, "the rest": 1}, "shares_of_the_highest_filled_state_percent": {"Ce 4f": 51, "As 4p": 47, "the rest": 1}, "shares_of_the_lowest_empty_state_percent": {"Ba 5d": 49, "Ce 5d": 25, "Zr 4d": 18, "Ce 4f": 3, "As 4p": 2, "the rest": 3}}, "ground_state": {"method": "r²SCAN+rVV10", "program": "our DFT code", "energy_above_hull_meV_per_atom": 22, "magnetic_order": "none"}, "notes_on_the_results": {"notes": ["Part of Ce 5d lies far down, among the s bands, which pull its lower mark down to −9.3 eV, and can pull its centre too, which comes out at −2.42 eV, so neither is given as a value.", "Part of Zr 4d lies far down, among the s bands, which pull its lower mark down to −6.3 eV, and can pull its centre too, which comes out at −1.90 eV, so neither is given as a value.", "The highest energy at which Ba 5p holds most of the states is −12.62 eV, and the next band begins 2.20 eV above that.", "The remaining notes are on the crystal's structure and ground state.", "In r²SCAN+rVV10, a gap as narrow as this crystal's is often half the real one, or less.", "Its Ce comes out tetravalent, with no moment, which is doubtful in a compound without N, O, F or Cl: in our tests Ce was trivalent in all 30 such compounds that had a gap and a measured structure, though most of their formulas ask for that. So the real crystal, if it exists, may have moments on Ce, and then a narrower gap or none, whatever the method's usual error."]}, "run_times": {"this_property": ["Our DFT code, r²SCAN+rVV10 single point with density of states, 2 runs (12 atoms, 100 k-points, 648-point k-mesh for the density of states): 70 s to 1.7 min each on 16 vCPUs (Intel Xeon).", "Of these, the runs added for the analysis of the shells (methods run: r²SCAN+rVV10) used 19 vCPU-minutes.", "Of these, the runs added for the analysis of the band edges (methods run: r²SCAN+rVV10) used 27 vCPU-minutes.", "A calculation may also rest on runs that weren't added for it."]}}